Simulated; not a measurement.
{"step": "Al(C2H5)3* + TaF5* → Al(C2H5)3F* + TaF4*", "face": "Al₃Ta(110)", "about": "Part of a network of reactions for the thermal atomic layer deposition of Al3Ta on itself. The slab was cut from the crystal at rev-vdW-DF2's lattice (a = 3.846, c = 8.550 Å), and is 8.1 Å thick, with its lowest 57% of atoms held and Al outermost. In rev-vdW-DF2 it had the lowest surface energy of 23 endings of 9 low-index faces that aren't polar, each in its smallest cell, at chemical potentials midway between those of the film's equilibria with its two neighbouring solids. In rev-vdW-DF2's tests of this slab with Cl, CO and an adatom, a finer k-mesh than the energies' moved an energy of adsorption by up to 0.01 eV (0.7%), a wider cell (where the site was the same) by 0.01 eV (0.6%), and more held layers by 0.04 eV (2.3%), where the percentages are of those energies' mean size.", "method": "Plane-wave PAW DFT in our DFT code. rev-vdW-DF2 made the structures and vibrations, from starts that learned potentials proposed, and r²SCAN+rVV10, optB88-vdW and RPBE are single points on those structures. optB88-vdW is close kin to rev-vdW-DF2, so their agreement shows little, and RPBE has no dispersion, so it binds large fragments too weakly. A star marks what is adsorbed. Each fragment is alone in its cell on a clean face, where a film that grows is crowded and rough. Energies are electronic, with no zero-point energy unless they say so. The slab is Al88Ta24, with its lowest 64 atoms held, in a cell of 1.86 nm² by 27.5 Å, with a dipole correction. Its k-mesh is 2×2 shifted for structures and 3×3 shifted for energies, which are extrapolated from a Gaussian smearing of 0.2 eV. Each energy had a search for lower electronic states. rev-vdW-DF2's also tested for a magnet, and the other methods have spin only where it found one. Wavenumbers are with the slab held still, so by the reduced mass the stretch of a bond to one of its atoms is too low, by up to about half where that atom is much the lighter. Reactants and products are each at their lowest found, and apart, from runs that aren't among those timed here. For a metal complex that any cycle doses, a whole silane, H2, O2, O3 and N2O, that is only among the forms in which it lands from the gas. Atoms count as bonded within 1.22 times the sum of their covalent radii plus 0.1 Å, and hollows of different stacking aren't told apart.", "search": "The learned potential PET-MAD began 36 scans and 80 guesses with the bonds half made, and refined the lowest, which it also tried at 24 other places. Another learned potential climbed from 32 copies of the lowest tops. DFT tried 1 of the lowest paths, and a lower one may exist. Moves between sites and conformers are taken to be faster than the step. One calculator jumped between all these structures, which is the likely cause of any warning on its trajectory's energy.", "known_errors": ["Against 15 barriers of small molecules on Ru, Rh, Ir and NiAl, derived from measurements (three are those of functionals that match molecular beams, one of them RPBE), the mean absolute error was 0.41 eV (46% of the mean size) in rev-vdW-DF2, 0.50 (55%) in r²SCAN+rVV10, 0.35 (39%) in optB88-vdW and 0.16 (18%) in RPBE. On average rev-vdW-DF2 put the 7 from the gas 0.56 eV (77%) too low, the 5 splittings on the surface 0.29 eV (31%) too low and the 3 recombinations 0.28 eV (22%) too high. In rev-vdW-DF2, 29 differences between them of over 0.2 eV (0.87 on average) were 58% off, and 86% had the right sign. So rev-vdW-DF2 missed our pass mark (0.2 eV and 25%, with differences under 50% off and 85% right in sign). RPBE met it. Trends between faces are barely tested. No measured case had a halogen, a precursor or a large ligand, or was on Mo or a silicide.", "In all 26 whole reactions that were checked against tabulated enthalpies (of metal halides, carbonyls and RuO₄), all four methods put the way from the gaseous precursor to the film too far uphill, by a mean 1.6 to 1.9 eV a molecule (47% to 57% of the mean size). Their spread doesn't show this error, and how it's shared among the steps is unknown.", "A random 162 steps were searched again on PET-MAD alone, about three times as hard and from another seed. In rev-vdW-DF2 its top was over 0.1 eV lower (about 14% of a typical barrier) in 24, and that much higher in 11. Only 10 of the lower ones were converged saddles that lead to the products, and those were at most 0.5 eV lower.", "As a test of the program alone, VASP made r²SCAN+rVV10 single points on the same structures for 1099 steps of smaller fragments without spin. Its barriers differed from our DFT code's by a mean 0.004 eV (0.6% of their mean size), and by at most 0.03."], "outcome": "On the lowest proposed path DFT couldn't converge this step's saddle, so the barrier is only an estimate, which may be too high or too low. The top is no stationary point: DFT relaxed it with its reacting coordinates held where PET-MAD's path was highest, and with springs on any other bond within the adsorbate that was about to part. ", "reaction_energy_eV": {"rev-vdW-DF2": -0.2, "r²SCAN+rVV10": -0.01, "optB88-vdW": -0.36, "RPBE": -0.7, "range": "0.69 eV, 217% of their mean size (0.35 eV without RPBE)", "signs": "too near zero to tell"}, "in_rev-vdW-DF2": {"apart": {"Al(C2H5)3*": "Al to 2 Al and 1 Ta; C to 1 Al (×2)", "TaF5*": "Ta to 4 Al and 1 Ta; F to 1 Al (×4)", "Al(C2H5)3F*": "F to 1 Al", "TaF4*": "Ta to 4 Al and 1 Ta; F to 1 Al (×4)"}, "at_the_top": {"bonds_to_the_slab_Å": {"Al1–Al(s)": [2.63, 2.68, 3.15], "Al1–Ta(s)": [2.78], "C2–Al(s)": [2.16], "C16–Al(s)": [2.13], "Ta23–Ta(s)": [2.69], "Ta23–Al(s)": [2.98, 3.0, 3.03, 3.08], "F25–Al(s)": [1.77], "F26–Al(s)": [2.04], "F27–Al(s)": [1.95], "F28–Al(s)": [1.84]}, "own_bonds_Å": {"Al1–C2": 2.39, "C2–C5": 1.54, "Al1–C9": 1.99, "C9–C12": 1.53, "Al1–C16": 2.42, "C16–C19": 1.54, "Ta23–F24": 1.89, "Ta23–F26": 2.01, "Ta23–F27": 2.05, "Ta23–F28": 2.13}, "bader_charge_e": -3.29, "bader_charges_e": {"Al1": 1.35, "C2": -0.75, "C5": 0.02, "C9": -0.65, "C12": 0.03, "C16": -0.76, "C19": 0.01, "Ta23": 1.68, "F24": -0.66, "F25": -0.9, "F26": -0.8, "F27": -0.82, "F28": -0.85}, "work_function_eV": {"clean": 4.01, "with_it": 3.9}, "d_band_centre_of_the_bonded_atoms_when_clean_eV": 0.47, "largest_move_of_a_slab_atom_Å": 0.2}}, "notes": ["Whatever has over nine atoms other than H is in a wider cell than the rest. Each energy is taken against its own cell's clean slab.", "Past the top further bonds part, to give Al(C2H5)2F* + TaF4* + C2H5*, so the path doesn't end at the equation's products, and any backward rate follows only from detailed balance."], "run_times": ["a search for a fragment's poses with the learned potential PET-MAD (134 atoms): 3,593 s on 16 vCPUs (Intel Xeon).", "a search for a step's saddles with the learned potential PET-MAD (140 atoms): 8,562 s on 16 vCPUs (Intel Xeon).", "rev-vdW-DF2 search for a saddle and its ends in our DFT code, with the learned potential PET-MAD choosing the steps (140 atoms): 2,373 s on 16 vCPUs (AMD EPYC).", "rev-vdW-DF2 relaxation of a slab in our DFT code (112 atoms): 74 s on 16 vCPUs (AMD EPYC).", "rev-vdW-DF2 single point on a slab in our DFT code, with a search for lower electronic states, 2 runs (112 atoms): 42 to 577 s each on 16 vCPUs (AMD EPYC).", "r²SCAN+rVV10 single point on a slab in our DFT code, with a search for lower electronic states, 2 runs (112 to 140 atoms): 257 to 277 s each on 16 vCPUs (AMD EPYC).", "optB88-vdW single point on a slab in our DFT code, with a search for lower electronic states, 2 runs (112 to 140 atoms): 103 to 308 s each on 16 vCPUs (AMD EPYC, Intel Xeon).", "RPBE single point on a slab in our DFT code, with a search for lower electronic states, 2 runs (112 to 140 atoms): 89 to 126 s each on 16 vCPUs (Intel Xeon).", "searches for saddles and their ends with a learned potential, and not DFT (140 atoms): 50 s on one shared H100.", "a run of our DFT code that needed more memory (140 atoms): 295 s on 16 vCPUs (AMD EPYC).", "rev-vdW-DF2 single point on a slab in our DFT code, with a search for lower electronic states (140 atoms): 359 s on 32 vCPUs (Intel Xeon).", "rev-vdW-DF2 force constants of an adsorbate by finite differences in our DFT code, 5 runs (140 atoms): 696 to 3,043 s each on 16 vCPUs (AMD EPYC, Intel Xeon)."]}